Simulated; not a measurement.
{"series": "Scattering at the faces of NiAl (CsCl type), with half of a further layer, on random sites", "what_changes": "the face", "about": "These values are gathered from the members' own records, and the series may have further members that aren't given here. A pair of members is compared in the methods that have both. The methods disagree on it if two put it in opposite orders, each by more than any stated margin, and it's otherwise too close to tell if one is within that margin. Signs are counted likewise. A percentage is null where the mean size is within the margin. Agreement between methods doesn't show that they're right.", "quantities": [{"quantity": "drift_lost", "methods_and_checks": ["Plane-wave PAW DFT in the DFT code gave the probabilities with which the face reflects each Bloch state at the Fermi level of a half-infinite crystal into each other one. Boltzmann's equation then gave what that costs a current along the face, with the crystal's own band velocities and one mean free path for all states. Nothing is fitted. Structures were relaxed in r²SCAN (with rVV10 under a sheet), in cells about 1 nm wide, but for steps and ordered layers. A learned potential first relaxed any defects and roughness, and annealed or melted any cover that was laid at random, which may have ordered. All methods share those structures. Faces and their endings were chosen by their geometry, and not by their energies. drift_lost is 0 for a face that keeps every electron's velocity along it, and 1 for a diffuse one, and it passes 1 where electrons are turned back. One minus it is the specularity that gives a thick film the same resistivity under Fuchs' boundary condition on this crystal's own Fermi surface. That isn't the one that the free-electron formula would fit, nor the share that keeps its wavevector. The added resistivity times the thickness is for one such face on a film that is much thicker than the mean free path, and doesn't depend on that path. Both are means over the current's directions in the face, unless one is named. A point defect's cross-section is the rise in drift_lost over the flat bare face's, times the area for each defect. The atoms are frozen. Left out are roughness on scales beyond the cell, any conduction by surface states or by a covering layer itself, collisions while an electron lingers at the face, and a thin film's own quantised bands. This method missed its lab check. The main method differed from 14 measured rises in resistivity of thin single-crystal films, of 6 elemental metals, by a factor of 1.8 on average (all too low), with a guessed roughness or cover and the other face diffuse. In the one magnet it was over fourfold too low. It differed from 12 measured effects of covering or roughening a face by a factor of 2.0 on average, and on differences between one metal's covers did hardly better than predicting none. Nearly all of those measurements are from one laboratory. No compound has a firm check. Earlier calculations of scattering at faces missed too. For adsorbates in eight small cells, a cutoff of 570 eV, a thicker slab and a denser self-consistent mesh each moved drift_lost by at most 1.5%, four times the summed k-points by at most 3% (but one bare face's by 7%), and a deeper and finer relaxation by at most 6%. Cells 1.5 times as wide moved it by at most 3% for four rough faces and by +13% for an oxidised one, and raised four lone adsorbates' cross-sections by 0 to 23%. A smearing of 0.2 eV can itself change a face's reflections. Quantum wave packets, in tight-binding models fitted to DFT, were run on wide unrelaxed films 4 to 10 nm thick, with a lifetime of 15 fs. Their rise over the bulk's resistivity was the following multiple of this model's for the same finite film: 1.07 to 1.4 for rough Cu(111) and Cu(100), 1.4 to 1.6 for rough Rh(111), 1.6 to 2.4 for rough Mo(100), 0.8 to 0.9 for flat Cu(111), 1.2 to 1.3 for flat Rh(111), and 1.6 to 1.9 for flat Mo(100). On flat Cu(100) they gave a rise of 2 to 4%, where this model gives under 0.5%."], "members": [{"member": "NiAl(100), ending in Al", "note": "A whole layer of the conductor is 2.86 Å thick.", "r²SCAN": 0.85, "PBEsol": 0.833, "LAK": 0.843}, {"member": "NiAl(110)", "note": "A whole layer of the conductor is 2.02 Å thick. Its two samples' drift_lost differs by 0.08.", "r²SCAN": 0.76, "PBEsol": 0.731, "LAK": 0.773}, {"member": "NiAl(111), ending in Al", "note": "A whole layer of the conductor is 1.65 Å thick.", "r²SCAN": 0.795, "PBEsol": 0.779, "LAK": 0.801}], "agreement": {"margin": 0.02, "all methods": {"on_each_member's_sign": {"agree": 3, "disagree": 0}, "on_each_pair's_order": {"agree": 3, "disagree": 0}}, "PBEsol against r²SCAN": {"on_each_member's_sign": {"agree": 3, "disagree": 0}, "on_each_pair's_order": {"agree": 3, "disagree": 0}, "mean_difference": -0.0207, "mean_absolute_difference_as_percent_of_the_mean_size": 2.6, "mean_absolute_difference_in_changes_between_members_as_percent_of_their_mean_size": 14.4}, "LAK against r²SCAN": {"on_each_member's_sign": {"agree": 3, "disagree": 0}, "on_each_pair's_order": {"agree": 3, "disagree": 0}, "mean_difference": 0.004, "mean_absolute_difference_as_percent_of_the_mean_size": 1.1, "mean_absolute_difference_in_changes_between_members_as_percent_of_their_mean_size": 22.2}}}, {"quantity": "one face's added resistivity times the film's thickness, in µΩ cm nm", "methods_and_checks": ["Plane-wave PAW DFT in the DFT code gave the probabilities with which the face reflects each Bloch state at the Fermi level of a half-infinite crystal into each other one. Boltzmann's equation then gave what that costs a current along the face, with the crystal's own band velocities and one mean free path for all states. Nothing is fitted. Structures were relaxed in r²SCAN (with rVV10 under a sheet), in cells about 1 nm wide, but for steps and ordered layers. A learned potential first relaxed any defects and roughness, and annealed or melted any cover that was laid at random, which may have ordered. All methods share those structures. Faces and their endings were chosen by their geometry, and not by their energies. drift_lost is 0 for a face that keeps every electron's velocity along it, and 1 for a diffuse one, and it passes 1 where electrons are turned back. One minus it is the specularity that gives a thick film the same resistivity under Fuchs' boundary condition on this crystal's own Fermi surface. That isn't the one that the free-electron formula would fit, nor the share that keeps its wavevector. The added resistivity times the thickness is for one such face on a film that is much thicker than the mean free path, and doesn't depend on that path. Both are means over the current's directions in the face, unless one is named. A point defect's cross-section is the rise in drift_lost over the flat bare face's, times the area for each defect. The atoms are frozen. Left out are roughness on scales beyond the cell, any conduction by surface states or by a covering layer itself, collisions while an electron lingers at the face, and a thin film's own quantised bands. This method missed its lab check. The main method differed from 14 measured rises in resistivity of thin single-crystal films, of 6 elemental metals, by a factor of 1.8 on average (all too low), with a guessed roughness or cover and the other face diffuse. In the one magnet it was over fourfold too low. It differed from 12 measured effects of covering or roughening a face by a factor of 2.0 on average, and on differences between one metal's covers did hardly better than predicting none. Nearly all of those measurements are from one laboratory. No compound has a firm check. Earlier calculations of scattering at faces missed too. For adsorbates in eight small cells, a cutoff of 570 eV, a thicker slab and a denser self-consistent mesh each moved drift_lost by at most 1.5%, four times the summed k-points by at most 3% (but one bare face's by 7%), and a deeper and finer relaxation by at most 6%. Cells 1.5 times as wide moved it by at most 3% for four rough faces and by +13% for an oxidised one, and raised four lone adsorbates' cross-sections by 0 to 23%. A smearing of 0.2 eV can itself change a face's reflections. Quantum wave packets, in tight-binding models fitted to DFT, were run on wide unrelaxed films 4 to 10 nm thick, with a lifetime of 15 fs. Their rise over the bulk's resistivity was the following multiple of this model's for the same finite film: 1.07 to 1.4 for rough Cu(111) and Cu(100), 1.4 to 1.6 for rough Rh(111), 1.6 to 2.4 for rough Mo(100), 0.8 to 0.9 for flat Cu(111), 1.2 to 1.3 for flat Rh(111), and 1.6 to 1.9 for flat Mo(100). On flat Cu(100) they gave a rise of 2 to 4%, where this model gives under 0.5%."], "members": [{"member": "NiAl(100), ending in Al", "note": "A whole layer of the conductor is 2.86 Å thick.", "r²SCAN": 9.67, "PBEsol": 9.55, "LAK": 9.51}, {"member": "NiAl(110)", "note": "A whole layer of the conductor is 2.02 Å thick. Its two samples' drift_lost differs by 0.08.", "r²SCAN": 10.53, "PBEsol": 10.06, "LAK": 10.75}, {"member": "NiAl(111), ending in Al", "note": "A whole layer of the conductor is 1.65 Å thick.", "r²SCAN": 12.54, "PBEsol": 12.19, "LAK": 12.7}], "agreement": {"margin": 0.3, "all methods": {"on_each_member's_sign": {"agree": 3, "disagree": 0}, "on_each_pair's_order": {"agree": 3, "disagree": 0}}, "PBEsol against r²SCAN": {"on_each_member's_sign": {"agree": 3, "disagree": 0}, "on_each_pair's_order": {"agree": 3, "disagree": 0}, "mean_difference": -0.313, "mean_absolute_difference_as_percent_of_the_mean_size": 2.9, "mean_absolute_difference_in_changes_between_members_as_percent_of_their_mean_size": 12.2}, "LAK against r²SCAN": {"on_each_member's_sign": {"agree": 3, "disagree": 0}, "on_each_pair's_order": {"agree": 3, "disagree": 0}, "mean_difference": 0.0733, "mean_absolute_difference_as_percent_of_the_mean_size": 1.6, "mean_absolute_difference_in_changes_between_members_as_percent_of_their_mean_size": 13.2}}}]}